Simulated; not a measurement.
{"series": "Ti adatoms on monolayer MoS₂, under strain", "what_changes": "the biaxial strain", "about": "These values are gathered from the members' own records, and the series may have further members that aren't given here. A pair of members is compared in the methods that have both. The methods disagree on it if two put it in opposite orders, each by more than any stated margin, and it's otherwise too close to tell if one is within that margin. Signs are counted likewise. A percentage is null where the mean size is within the margin. Agreement between methods doesn't show that they're right.", "quantities": [{"quantity": "adsorption energy, in eV", "methods_and_checks": ["Plane-wave PAW in the DFT code. Sites and paths were searched on a learned potential that was corrected to each member's first method, and were converged in every semilocal one, while any hybrid's values are single points. An adsorption energy is from the clean slab and the free atom, and is negative where the atom binds. Against 26 measured adsorption energies of metal atoms, nearly all on metals, r²SCAN+rVV10's median error is 26% (0.53 eV; always guessing the measured median gives 15%), and it binds too strongly in 21. That misses our mark of 10%."], "members": [{"member": "no strain", "note": "Its own record lists a doubt, and the adatom is only metastable on the surface. A rearranged structure has an adsorption energy of -3.06 eV in r²SCAN+rVV10.", "r²SCAN+rVV10": -2.413, "rev-vdW-DF2": -2.832, "PBEsol": -3.161, "HSE06+D3(BJ)": -2.356}, {"member": "1.5% of biaxial tension", "note": "Its own record lists a doubt, and the adatom is only metastable on the surface. A rearranged structure has an adsorption energy of -3.16 eV in r²SCAN+rVV10.", "r²SCAN+rVV10": -2.541, "rev-vdW-DF2": -2.996, "PBEsol": -3.323, "HSE06+D3(BJ)": -2.583}, {"member": "3% of biaxial tension", "note": "Its own record lists a doubt.", "r²SCAN+rVV10": -2.718, "rev-vdW-DF2": -3.174, "PBEsol": -3.503, "HSE06+D3(BJ)": -2.873}], "agreement": {"margin": 0.02, "all methods": {"on_each_member's_sign": {"agree": 3, "disagree": 0}, "on_each_pair's_order": {"agree": 3, "disagree": 0}}, "rev-vdW-DF2 against r²SCAN+rVV10": {"on_each_member's_sign": {"agree": 3, "disagree": 0}, "on_each_pair's_order": {"agree": 3, "disagree": 0}, "mean_difference": -0.443, "mean_absolute_difference_as_percent_of_the_mean_size": 17.3, "mean_absolute_difference_in_changes_between_members_as_percent_of_their_mean_size": 12.1}, "PBEsol against r²SCAN+rVV10": {"on_each_member's_sign": {"agree": 3, "disagree": 0}, "on_each_pair's_order": {"agree": 3, "disagree": 0}, "mean_difference": -0.772, "mean_absolute_difference_as_percent_of_the_mean_size": 30.2, "mean_absolute_difference_in_changes_between_members_as_percent_of_their_mean_size": 12.1}, "HSE06+D3(BJ) against r²SCAN+rVV10": {"on_each_member's_sign": {"agree": 3, "disagree": 0}, "on_each_pair's_order": {"agree": 3, "disagree": 0}, "mean_difference": -0.0467, "mean_absolute_difference_as_percent_of_the_mean_size": 3.3, "mean_absolute_difference_in_changes_between_members_as_percent_of_their_mean_size": 69.5}}}]}